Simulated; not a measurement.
{"formula": "Mg2Sn", "space_group": "Fm-3m", "property": "the elastic constants, and the bulk, shear and Young's moduli", "method": {"name": "small strains, starting from the crystal as relaxed in rev-vdW-DF2", "program": "VASP 6.6.1", "run_in": "rev-vdW-DF2", "as_run": ["VASP strained the relaxed crystal, in rev-vdW-DF2."], "in_general": "The cell is strained slightly along each independent direction, its atoms are relaxed, and the elastic constants are read from the stresses, in the ground state's own method and magnetic order. The moduli are Hill's means for a dense polycrystal at 0 K. They say how a perfect crystal gives at first, and nothing of when it yields or breaks. Our DFT code, VASP or ABINIT gives the forces and stresses, and our own scripts fit the constants to them. Outside our DFT code they also relax the atoms, and they correct VASP's stress for its cutoff."}, "notes": ["VASP strained the relaxed crystal, in rev-vdW-DF2."], "structure": {"cell": {"a": 6.778}, "sites": [["Mg", "8c", 0.25, 0.25, 0.25], ["Sn", "4a", 0, 0, 0]], "relaxed_in": "rev-vdW-DF2", "starting_structure": "a measured one from the Crystallography Open Database"}, "values": {"bulk_modulus_in_GPa": 42, "shear_modulus_in_GPa": 29, "Young's_modulus_in_GPa": 70}, "notes_on_the_results": {"notes": ["Elastic constants in GPa (atoms relaxed under strains of about 2%): C₁₁ = 74.1, C₁₂ = 25.5, C₄₄ = 32.5.", "A polycrystal, by Hill's mean: bulk modulus 41.7 GPa, shear modulus 28.9 GPa, Young's modulus 70.5 GPa, Poisson's ratio 0.22."]}, "run_times": {"this_calculation": ["The learned potential PET-OMat, finite-difference Hessian to precondition DFT's relaxation, 2 runs (3 atoms): 13 s each on 4 vCPUs (AMD EPYC).", "VASP, rev-vdW-DF2 relaxation in a fixed cell for the elastic constants, 2 runs (3 atoms, 16×16×16 k-mesh): 4.5 min (2 steps) and 6.3 min (3 steps) on 16 vCPUs (AMD EPYC).", "Together these used 2.9 vCPU-hours."]}}